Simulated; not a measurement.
{"formula": "LaMgPt2P2", "space_group": "P-3m1", "property": "orbital make-up of the electronic states", "method": {"name": "r²SCAN, with Löwdin's projections of the states", "program": "our DFT code", "known_error": "In our tests on 61 crystals, our DFT code and VASP agreed within 0.05 eV on a centre and 1 point on a share nine times in ten, but another choice of orbitals often changes a share by 10 to 60% of itself, and typically moves a centre by 0.1 eV, or by 0.3 for an early metal's d and 0.7 for a metal's p."}, "notes": ["Our DFT code projects the states on free atoms' orbitals, made orthogonal by Löwdin's method, and our own script averages over energy, so counts and shares are approximate.", "A shell's centre is the mean energy of the middle 80% of its filled states, over all its element's atoms, and its marks are the means around their 10% and 90% points. Its count includes its share of the bonds, so a formally empty shell has one too.", "Energies are from the Fermi level, and states are counted down to −12 eV, or −17 for La 5d and P 3p. A shell may have gaps between its marks, so its centre is a mean and needn't be a level. Weight in a distant band can pull a mark far out, and the centre too.", "Densities of states are of both spins, and are converged to about 5%, except beside narrow peaks and in dips. Those at the Fermi level are averaged over about 0.1 eV, so beside a steep edge they take in its tail.", "The rest of the states lies in shells that aren't named, such as most elements' outer s, or in no orbital, as between the atoms. Most metals' empty p shells aren't projected on, so their neighbours' counts and shares take in part of that weight.", "The d shell of La is wide enough to take in part of the neighbours' states, so its weight in the filled states and at the Fermi level can be too high.", "The f shell of La is empty in the free atom, so its count is mixed in from other states, and its weight in the filled states and at the Fermi level depends much on the projection.", "These states are calculated without spin–orbit coupling, which would split Pt 5d."], "values": {"filled_shells": {"La 5d": {"electrons_per_atom": 2.1, "centre_eV": -3.26, "lower_mark_eV": null, "upper_mark_eV": -0.7}, "La 4f": {"electrons_per_atom": 0.2, "centre_eV": -2.04, "lower_mark_eV": -5.7, "upper_mark_eV": -0.4}, "Pt 5d": {"electrons_per_atom": 9.1, "centre_eV": -3.78, "lower_mark_eV": -5.9, "upper_mark_eV": -1.6}, "P 3p": {"electrons_per_atom": 3.9, "centre_eV": -4.0, "lower_mark_eV": -6.6, "upper_mark_eV": -0.8}}, "states_at_the_fermi_level_per_eV_per_atom": 0.2, "mean_states_per_eV_per_atom_in_ranges_from_the_fermi_level": {"−1.5 to 0 eV": 0.55, "−0.3 to 0 eV": 0.26, "0 to 0.3 eV": 0.21, "0 to 1.5 eV": 0.29}, "shares_at_the_fermi_level_percent": {"P 3p": 37, "Pt 5d": 30, "La 5d": 14, "La 4f": 3, "the rest": 16}, "states_at_the_fermi_level_per_eV_per_atom_of_its_element": {"La 5d": 0.17, "La 4f": 0.042, "Pt 5d": 0.18, "P 3p": 0.22}}, "structure": {"cell": {"a": 4.095, "c": 7.788}, "sites": [["La", "1a", 0, 0, 0], ["Mg", "1b", 0, 0, 0.5], ["Pt", "2d", "1/3", "2/3", 0.2873], ["P", "2d", "1/3", "2/3", 0.7421]], "relaxed_in": "r²SCAN", "starting_structure": "a calculated one from the Alexandria database"}, "ground_state": {"method": "r²SCAN", "program": "our DFT code", "energy_above_hull_meV_per_atom": 45, "magnetic_order": "none"}, "notes_on_the_results": {"notes": ["Part of La 5d lies far down, among the s bands, which pull its lower mark down to −9.3 eV, so that isn't given as a value.", "Within 1.5 eV of the Fermi level the density of states, per eV and atom and averaged over about 0.1 eV, is highest (0.79) at −1.15 eV. It stays above half of that from −2.12 to −0.28 eV, which reaches beyond those 1.5 eV. Within 1.5 eV of the Fermi level it is lowest (0.20) at the Fermi level."]}, "run_times": {"this_property": ["Our DFT code, r²SCAN single point with density of states (6 atoms, 500 k-points, 3,249-point k-mesh for the density of states): 10 s on 16 vCPUs (AMD EPYC)."]}}